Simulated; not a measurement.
{"formula": "Y(NO3)3", "space_group": "P2_1/c", "property": "Bader charges", "method": {"name": "r²SCAN+rVV10, with Bader's analysis of the density", "program": "our DFT code", "known_error": "In our tests on over 100 crystals, our DFT code's and VASP's mean charges of an element differed by 0.01 e in the median, and by about 0.3 e at most, in perchlorates, where our DFT code's match a calculation with all the electrons."}, "notes": ["Sites are numbered by element in the order of the structure's list, and are given only where an element's atoms differ by 0.05 e or more.", "A Bader charge is not an oxidation state: in a salt it's usually smaller, and in an alloy it also counts how the atoms share the space.", "Our own script averages the atoms' charges, and gives any maximum of the density on a bond between two like atoms of a non-metal or metalloid to those atoms.", "The remaining notes are on the crystal's structure and ground state.", "The gap in r²SCAN+rVV10 is typically 20 to 30% too narrow, by our tests."], "structure": {"cell": {"a": 10.876, "b": 6.098, "c": 9.567, "beta": 93.06}, "sites": [["Y", "4e", 0.2375, 0.178, 0.2105], ["N", "4e", 0.0075, 0.1123, 0.6715], ["N", "4e", 0.2894, 0.7288, 0.195], ["N", "4e", 0.3847, 0.2149, 0.9691], ["O", "4e", 0.0474, 0.2375, 0.5804], ["O", "4e", 0.0779, 0.07, 0.777], ["O", "4e", 0.0975, 0.5349, 0.8425], ["O", "4e", 0.2219, 0.6795, 0.6015], ["O", "4e", 0.2658, 0.2307, 0.9556], ["O", "4e", 0.3147, 0.5309, 0.1876], ["O", "4e", 0.3323, 0.6575, 0.7947], ["O", "4e", 0.4285, 0.1543, 0.085], ["O", "4e", 0.4445, 0.2385, 0.3687]], "relaxed_in": "r²SCAN+rVV10", "starting_structure": "a calculated one from the Materials Project"}, "values": {"mean_charges_e": {"Y": 2.33, "N": 0.9, "O": -0.56}, "charges_of_unlike_sites_e": {"O1": -0.54, "O2": -0.57, "O3": -0.57, "O4": -0.55, "O5": -0.66, "O6": -0.61, "O7": -0.53, "O8": -0.52, "O9": -0.48}, "mean_basin_volumes_Å3": {"Y": 11.9, "N": 5.7, "O": 14.3}}, "ground_state": {"method": "r²SCAN+rVV10", "program": "our DFT code", "energy_above_hull_meV_per_atom": 0, "magnetic_order": "none"}, "run_times": {"this_property": ["Our DFT code, r²SCAN+rVV10 single point with Bader charges (52 atoms, 72 k-points): 32 s on 16 vCPUs (AMD EPYC)."]}}